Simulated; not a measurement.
{"step": "Ti(cyclo[CCHCHCHCH])* → Ti* + cyclo[CCHCHCHCH]*", "face": "C49-TiSi₂(021)", "about": "Part of a network of reactions for the thermal atomic layer deposition of TiSi2 on itself. The slab was cut from the crystal at rev-vdW-DF2's lattice (a = 3.537, b = 13.585, c = 3.572 Å), and is 8.6 Å thick, with its lowest 56% of atoms held and Si outermost. In rev-vdW-DF2 it had the lowest surface energy, by only 0.1%, of 34 endings of 9 low-index faces that aren't polar, each in its smallest cell, at chemical potentials midway between those of the film's equilibria with its two neighbouring solids. In rev-vdW-DF2's tests of this slab with Cl, CO and an adatom, a finer k-mesh than the energies' moved an energy of adsorption by up to 0.010 eV (0.7%), a wider cell (where the site was the same) by 0.01 eV (0.8%), and more held layers by 0.04 eV (3.3%), where the percentages are of those energies' mean size. By rev-vdW-DF2's static energies this ending would take up more Si even at the film's Si-poor limit, so a lone fragment here binds to a face that would probably be partly covered. The solid TiSi2 of a cycle's reactions is the usual form, against which this one's static energy is -0.015 eV an atom in rev-vdW-DF2. The film is taken to be this form of the crystal, though it may grow in another, or be amorphous.", "method": "Plane-wave PAW DFT in our DFT code. rev-vdW-DF2 made the structures and vibrations, from starts that learned potentials proposed, and r²SCAN+rVV10, optB88-vdW and RPBE are single points on those structures. optB88-vdW is close kin to rev-vdW-DF2, so their agreement shows little, and RPBE has no dispersion, so it binds large fragments too weakly. A star marks what is adsorbed. Each fragment is alone in its cell on a clean face, where a film that grows is crowded and rough. Energies are electronic, with no zero-point energy unless they say so. The slab is Ti30Si60, with its lowest 50 atoms held, in a cell of 1.36 nm² by 25 Å, with a dipole correction. Its k-mesh is 2×2 shifted for structures and 3×3 for energies, which are extrapolated from a Gaussian smearing of 0.2 eV. Each energy had a search for lower electronic states. rev-vdW-DF2's also tested for a magnet, and the other methods have spin only where it found one. Wavenumbers are with the slab held still, so by the reduced mass the stretch of a bond to one of its atoms is too low, by up to about half where that atom is much the lighter. Reactants and products are each at their lowest found, and apart, from runs that aren't among those timed here. Atoms count as bonded within 1.22 times the sum of their covalent radii plus 0.1 Å, and hollows of different stacking aren't told apart.", "search": "The learned potential PET-MAD began 32 scans, and refined the lowest, which it also tried at 24 other places. Another learned potential climbed from 32 copies of the lowest tops. DFT tried 3 of the lowest paths, and a lower one may exist. Moves between sites and conformers are taken to be faster than the step. One calculator jumped between all these structures, which is the likely cause of any warning on its trajectory's energy.", "known_errors": ["Against 15 barriers of small molecules on Ru, Rh, Ir and NiAl, derived from measurements (three are those of functionals that match molecular beams, one of them RPBE), the mean absolute error was 0.41 eV (46% of the mean size) in rev-vdW-DF2, 0.50 (55%) in r²SCAN+rVV10, 0.35 (39%) in optB88-vdW and 0.16 (18%) in RPBE. On average rev-vdW-DF2 put the 7 from the gas 0.56 eV (77%) too low, the 5 splittings on the surface 0.29 eV (31%) too low and the 3 recombinations 0.28 eV (22%) too high. In rev-vdW-DF2, 29 differences between them of over 0.2 eV (0.87 on average) were 58% off, and 86% had the right sign. So rev-vdW-DF2 missed our pass mark (0.2 eV and 25%, with differences under 50% off and 85% right in sign). RPBE met it. Trends between faces are barely tested. No measured case had a halogen, a precursor or a large ligand, or was on Mo or a silicide.", "In all 26 whole reactions that were checked against tabulated enthalpies (of metal halides, carbonyls and RuO₄), all four methods put the way from the gaseous precursor to the film too far uphill, by a mean 1.6 to 1.9 eV a molecule (47% to 57% of the mean size). Their spread doesn't show this error, and how it's shared among the steps is unknown.", "A random 162 steps were searched again on PET-MAD alone, about three times as hard and from another seed. In rev-vdW-DF2 its top was over 0.1 eV lower (about 14% of a typical barrier) in 24, and that much higher in 11. Only 10 of the lower ones were converged saddles that lead to the products, and those were at most 0.5 eV lower.", "As a test of the program alone, VASP made r²SCAN+rVV10 single points on the same structures for 1099 steps of smaller fragments without spin. Its barriers differed from our DFT code's by a mean 0.004 eV (0.6% of their mean size), and by at most 0.03."], "outcome": "The top is a saddle that was converged on DFT's forces, with a negative curvature along its mode. DFT relaxations from its two sides gave the structures before and after it. Those could stop at 0.05 eV/Å, so either may be a shelf and no true minimum.", "top_above_the_reactants_eV": {"rev-vdW-DF2": 2.31, "r²SCAN+rVV10": 2.4, "optB88-vdW": 2.24, "RPBE": 2.0, "range": "0.40 eV, 18% of their mean size (0.16 eV without RPBE)"}, "reaction_energy_eV": {"rev-vdW-DF2": 1.42, "r²SCAN+rVV10": 1.44, "optB88-vdW": 1.49, "RPBE": 1.65, "range": "0.23 eV, 15% of their mean size (0.07 eV without RPBE)", "signs": "agree"}, "rates": {"about": "By transition-state theory, at kT/h over the highest in free energy of the top and the two sides, with no tunnelling, diffusion or count of equivalent paths. Where two fragments meet, a constant is per site, and is to be multiplied by both coverages. The adsorbate's atoms vibrate harmonically on a rigid slab, with imaginary modes and those under 50 cm⁻¹ raised to that, which understates the entropy of what is loosely bound.", "°C": [200, 300, 400], "forward": {"rev-vdW-DF2_zero_point_change_to_the_top_eV": -0.05, "rev-vdW-DF2_prefactor_over_the_top_at_300_°C_per_s": "1.6e+13", "log10_rate_constant_per_s": {"rev-vdW-DF2": [-10.9, -6.7, -3.7], "r²SCAN+rVV10": [-11.9, -7.4, -4.3], "optB88-vdW": [-10.2, -6.1, -3.2], "RPBE": [-7.6, -4.0, -1.4], "range": [4.3, 3.4, 2.9], "range_without_RPBE": [1.7, 1.3, 1.1]}}, "backward": {"rev-vdW-DF2_zero_point_change_to_the_top_eV": 0.06, "rev-vdW-DF2_prefactor_over_the_top_at_300_°C_per_s": "2.3e+13", "log10_rate_constant_per_s": {"rev-vdW-DF2": [3.2, 5.0, 6.2], "r²SCAN+rVV10": [2.6, 4.5, 5.8], "optB88-vdW": [4.7, 6.2, 7.3], "RPBE": [9.0, 9.7, 10.3], "range": [6.4, 5.2, 4.5], "range_without_RPBE": [2.1, 1.7, 1.5]}}}, "in_rev-vdW-DF2": {"apart": {"Ti(cyclo[CCHCHCHCH])*": "Ti to 3 Si and 3 Ti; C to 1 Si", "Ti*": "Ti to 4 Si and 2 Ti", "cyclo[CCHCHCHCH]*": "C to 1 Si and 2 Ti; C to 1 Ti (×2); C to 1 Si (×2)"}, "along_the_path": {"before": {"eV_against_the_top_on_the_structures_mesh": -2.09, "parting_Ti1–C2_Å": 2.21, "bonded": "Ti to 4 Si and 2 Ti; C to 1 Si"}, "top": {"eV_against_the_top_on_the_structures_mesh": 0.0, "parting_Ti1–C2_Å": 3.13, "bonded": "Ti to 4 Si and 2 Ti; C to 1 Si (×2)"}, "after": {"eV_against_the_top_on_the_structures_mesh": -0.2, "parting_Ti1–C2_Å": 3.83, "bonded": "Ti to 4 Si and 2 Ti; C to 1 Si and 1 Ti; C to 1 Si"}}, "at_the_top": {"bonds_to_the_slab_Å": {"Ti1–Si(s)": [2.5, 2.5, 2.58, 2.78], "Ti1–Ti(s)": [2.73, 2.81], "C2–Si(s)": [1.89], "C3–Si(s)": [2.03]}, "own_bonds_Å": {"C2–C3": 1.51, "C3–C5": 1.47, "C5–C7": 1.37, "C2–C9": 1.39, "C7–C9": 1.44}, "bader_charge_e": -0.27, "bader_charges_e": {"Ti1": 0.95, "C2": -0.78, "C3": -0.5, "C5": -0.04, "C7": -0.03, "C9": -0.05}, "work_function_eV": {"clean": 4.95, "with_it": 4.25}, "d_band_centre_of_the_bonded_atoms_when_clean_eV": 1.01, "largest_move_of_a_slab_atom_Å": 0.21, "wavenumbers_cm-1": "54i 70 118 161 184 209 226 246 293 543 610 727 804 826 835 865 908 975 995 1044 1083 1166 1216 1345 1359 1490 2931 3096 3109 3127", "structure_Å": "Ti1 0.00 0.00 0.57; C2 0.22 -3.02 1.35; C3 -1.07 -3.70 1.72; H4 -1.93 -3.02 1.86; C5 -0.75 -4.50 2.91; H6 -1.47 -5.10 3.46; C7 0.58 -4.33 3.22; H8 1.11 -4.82 4.04; C9 1.17 -3.42 2.28; H10 2.23 -3.15 2.26; Si(s) -0.41 -0.32 -1.95; Ti(s) 2.16 -0.23 -1.10; Ti(s) -0.58 2.18 -1.10; Si(s) 0.44 -2.27 -0.37; Si(s) -2.35 0.19 -0.25; Si(s) 1.77 2.09 0.10; Si(s) -1.79 -4.72 0.12"}}, "run_times": ["a search for a fragment's poses with the learned potential PET-MAD (100 atoms): 1,031 s on 16 vCPUs (Intel Xeon).", "a search for a step's saddles with the learned potential PET-MAD (100 atoms): 1,219 s on 16 vCPUs (AMD EPYC).", "rev-vdW-DF2 search for a saddle and its ends in our DFT code, with the learned potential PET-MAD choosing the steps, 2 runs (100 atoms): 1,714 to 2,274 s each on 16 vCPUs (Intel Xeon).", "rev-vdW-DF2 relaxation of a slab in our DFT code (90 atoms): 52 s on 16 vCPUs (Intel Xeon).", "rev-vdW-DF2 single point on a slab in our DFT code, with a search for lower electronic states, 3 runs (90 to 100 atoms): 31 to 1,284 s each on 16 vCPUs (AMD EPYC, Intel Xeon).", "r²SCAN+rVV10 single point on a slab in our DFT code, with a search for lower electronic states, 2 runs (90 to 100 atoms): 119 to 171 s each on 16 vCPUs (AMD EPYC).", "optB88-vdW single point on a slab in our DFT code, with a search for lower electronic states, 2 runs (90 to 100 atoms): 33 to 46 s each on 16 vCPUs (AMD EPYC).", "RPBE single point on a slab in our DFT code, with a search for lower electronic states, 2 runs (90 to 100 atoms): 42 to 44 s each on 16 vCPUs (AMD EPYC, Intel Xeon).", "searches for saddles and their ends with a learned potential, and not DFT (100 atoms): 53 s on one shared H100.", "rev-vdW-DF2 force constants of an adsorbate by finite differences in our DFT code, 2 runs (100 atoms): 426 to 591 s each on 16 vCPUs (AMD EPYC, Intel Xeon)."]}